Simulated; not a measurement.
{"series": "A free film of TiO2, 6 layers of cations thick, with 4 in each, at its crystal's own lattice, doped with 1 × (1 Ge for Ti) in the cell", "what_changes": "the phase and its face", "about": "These values are gathered from the members' own records, and the series may have further members that aren't given here. A pair of members is compared in the methods that have both. The methods disagree on it if two put it in opposite orders, each by more than any stated margin, and it's otherwise too close to tell if one is within that margin. Signs are counted likewise. A percentage is null where the mean size is within the margin. Agreement between methods doesn't show that they're right.", "quantities": [{"quantity": "the segregation energy from the middle to the top layer, in eV for each atom of the first-named dopant", "methods_and_checks": ["Single points, in VASP unless another code is named, on r²SCAN+rVV10 structures that the learned potential PET-MAD searched, at 0 K with static nuclei. One-shot HSE06 is HSE06's energy and levels on r²SCAN+rVV10's orbitals, without self-consistency. Each member is in the lowest form that was found to keep its phase and its dopants' depth, and their sites in those needn't be alike. r²SCAN+rVV10's segregation energies, against 4 estimated from annealed surfaces (Y in ZrO2 and Al2O3, Ca in MgO and Mg in Al2O3): 143% off on average (our mark is 50%), and 3 are too large in size; 4 of 4 have the right sign. This missed our marks. Their trends across dopants, and the solution energies, are unchecked. A search with twice the effort, from another seed, found a lower form, by over 0.05 eV a cell, in 3 of 35 of the dopants' depths that keep their phase. The largest gain was 1.05 eV a cell, or 70% of their mean solution energy."], "members": [{"member": "anatase (I4₁/amd), (101)", "r²SCAN+rVV10": 0.096, "r²SCAN": 0.089, "PBEsol": 0.084, "LDA": 0.079, "one-shot HSE06": 0.054}, {"member": "rutile (P4₂/mnm), (110)", "r²SCAN+rVV10": -0.062, "r²SCAN": -0.067, "PBEsol": -0.069, "LDA": -0.071, "one-shot HSE06": -0.105}], "agreement": {"margin": 0.03, "all methods": {"on_each_member's_sign": {"agree": 2, "disagree": 0}, "on_each_pair's_order": {"agree": 1, "disagree": 0}}, "r²SCAN against r²SCAN+rVV10": {"on_each_member's_sign": {"agree": 2, "disagree": 0}, "on_each_pair's_order": {"agree": 1, "disagree": 0}, "mean_difference": -0.006, "mean_absolute_difference_as_percent_of_the_mean_size": 7.6, "mean_absolute_difference_in_changes_between_members_as_percent_of_their_mean_size": 1.3}, "PBEsol against r²SCAN+rVV10": {"on_each_member's_sign": {"agree": 2, "disagree": 0}, "on_each_pair's_order": {"agree": 1, "disagree": 0}, "mean_difference": -0.0095, "mean_absolute_difference_as_percent_of_the_mean_size": 12.0, "mean_absolute_difference_in_changes_between_members_as_percent_of_their_mean_size": 3.2}, "LDA against r²SCAN+rVV10": {"on_each_member's_sign": {"agree": 2, "disagree": 0}, "on_each_pair's_order": {"agree": 1, "disagree": 0}, "mean_difference": -0.013, "mean_absolute_difference_as_percent_of_the_mean_size": 16.5, "mean_absolute_difference_in_changes_between_members_as_percent_of_their_mean_size": 5.1}, "one-shot HSE06 against r²SCAN+rVV10": {"on_each_member's_sign": {"agree": 2, "disagree": 0}, "on_each_pair's_order": {"agree": 1, "disagree": 0}, "mean_difference": -0.0425, "mean_absolute_difference_as_percent_of_the_mean_size": 53.8, "mean_absolute_difference_in_changes_between_members_as_percent_of_their_mean_size": 0.6}}}, {"quantity": "the segregation energy from the middle to the second layer, in eV for each atom of the first-named dopant", "methods_and_checks": ["Single points, in VASP unless another code is named, on r²SCAN+rVV10 structures that the learned potential PET-MAD searched, at 0 K with static nuclei. One-shot HSE06 is HSE06's energy and levels on r²SCAN+rVV10's orbitals, without self-consistency. Each member is in the lowest form that was found to keep its phase and its dopants' depth, and their sites in those needn't be alike. r²SCAN+rVV10's segregation energies, against 4 estimated from annealed surfaces (Y in ZrO2 and Al2O3, Ca in MgO and Mg in Al2O3): 143% off on average (our mark is 50%), and 3 are too large in size; 4 of 4 have the right sign. This missed our marks. Their trends across dopants, and the solution energies, are unchecked. A search with twice the effort, from another seed, found a lower form, by over 0.05 eV a cell, in 3 of 35 of the dopants' depths that keep their phase. The largest gain was 1.05 eV a cell, or 70% of their mean solution energy."], "members": [{"member": "anatase (I4₁/amd), (101)", "r²SCAN+rVV10": -0.028, "r²SCAN": -0.031, "PBEsol": -0.025, "LDA": -0.029, "one-shot HSE06": -0.032}, {"member": "rutile (P4₂/mnm), (110)", "r²SCAN+rVV10": -0.017, "r²SCAN": -0.015, "PBEsol": -0.011, "LDA": -0.018, "one-shot HSE06": -0.014}], "agreement": {"margin": 0.03, "all methods": {"on_each_member's_sign": {"agree": 0, "disagree": 0, "too_close_to_tell": 2}, "on_each_pair's_order": {"agree": 0, "disagree": 0, "too_close_to_tell": 1}}, "r²SCAN against r²SCAN+rVV10": {"on_each_member's_sign": {"agree": 0, "disagree": 0, "too_close_to_tell": 2}, "on_each_pair's_order": {"agree": 0, "disagree": 0, "too_close_to_tell": 1}, "mean_difference": -0.0005, "mean_absolute_difference_as_percent_of_the_mean_size": null, "mean_absolute_difference_in_changes_between_members_as_percent_of_their_mean_size": null}, "PBEsol against r²SCAN+rVV10": {"on_each_member's_sign": {"agree": 0, "disagree": 0, "too_close_to_tell": 2}, "on_each_pair's_order": {"agree": 0, "disagree": 0, "too_close_to_tell": 1}, "mean_difference": 0.0045, "mean_absolute_difference_as_percent_of_the_mean_size": null, "mean_absolute_difference_in_changes_between_members_as_percent_of_their_mean_size": null}, "LDA against r²SCAN+rVV10": {"on_each_member's_sign": {"agree": 0, "disagree": 0, "too_close_to_tell": 2}, "on_each_pair's_order": {"agree": 0, "disagree": 0, "too_close_to_tell": 1}, "mean_difference": -0.001, "mean_absolute_difference_as_percent_of_the_mean_size": null, "mean_absolute_difference_in_changes_between_members_as_percent_of_their_mean_size": null}, "one-shot HSE06 against r²SCAN+rVV10": {"on_each_member's_sign": {"agree": 0, "disagree": 0, "too_close_to_tell": 2}, "on_each_pair's_order": {"agree": 0, "disagree": 0, "too_close_to_tell": 1}, "mean_difference": -0.0005, "mean_absolute_difference_as_percent_of_the_mean_size": null, "mean_absolute_difference_in_changes_between_members_as_percent_of_their_mean_size": null}}}, {"quantity": "the segregation energy from the second to the top layer, in eV for each atom of the first-named dopant", "methods_and_checks": ["Single points, in VASP unless another code is named, on r²SCAN+rVV10 structures that the learned potential PET-MAD searched, at 0 K with static nuclei. One-shot HSE06 is HSE06's energy and levels on r²SCAN+rVV10's orbitals, without self-consistency. Each member is in the lowest form that was found to keep its phase and its dopants' depth, and their sites in those needn't be alike. r²SCAN+rVV10's segregation energies, against 4 estimated from annealed surfaces (Y in ZrO2 and Al2O3, Ca in MgO and Mg in Al2O3): 143% off on average (our mark is 50%), and 3 are too large in size; 4 of 4 have the right sign. This missed our marks. Their trends across dopants, and the solution energies, are unchecked. A search with twice the effort, from another seed, found a lower form, by over 0.05 eV a cell, in 3 of 35 of the dopants' depths that keep their phase. The largest gain was 1.05 eV a cell, or 70% of their mean solution energy."], "members": [{"member": "anatase (I4₁/amd), (101)", "r²SCAN+rVV10": 0.124, "r²SCAN": 0.12, "PBEsol": 0.11, "LDA": 0.108, "one-shot HSE06": 0.086}, {"member": "rutile (P4₂/mnm), (110)", "r²SCAN+rVV10": -0.045, "r²SCAN": -0.052, "PBEsol": -0.058, "LDA": -0.053, "one-shot HSE06": -0.092}], "agreement": {"margin": 0.03, "all methods": {"on_each_member's_sign": {"agree": 2, "disagree": 0}, "on_each_pair's_order": {"agree": 1, "disagree": 0}}, "r²SCAN against r²SCAN+rVV10": {"on_each_member's_sign": {"agree": 2, "disagree": 0}, "on_each_pair's_order": {"agree": 1, "disagree": 0}, "mean_difference": -0.0055, "mean_absolute_difference_as_percent_of_the_mean_size": 6.5, "mean_absolute_difference_in_changes_between_members_as_percent_of_their_mean_size": 1.8}, "PBEsol against r²SCAN+rVV10": {"on_each_member's_sign": {"agree": 2, "disagree": 0}, "on_each_pair's_order": {"agree": 1, "disagree": 0}, "mean_difference": -0.0135, "mean_absolute_difference_as_percent_of_the_mean_size": 16.0, "mean_absolute_difference_in_changes_between_members_as_percent_of_their_mean_size": 0.6}, "LDA against r²SCAN+rVV10": {"on_each_member's_sign": {"agree": 2, "disagree": 0}, "on_each_pair's_order": {"agree": 1, "disagree": 0}, "mean_difference": -0.012, "mean_absolute_difference_as_percent_of_the_mean_size": 14.2, "mean_absolute_difference_in_changes_between_members_as_percent_of_their_mean_size": 4.7}, "one-shot HSE06 against r²SCAN+rVV10": {"on_each_member's_sign": {"agree": 2, "disagree": 0}, "on_each_pair's_order": {"agree": 1, "disagree": 0}, "mean_difference": -0.0425, "mean_absolute_difference_as_percent_of_the_mean_size": 50.3, "mean_absolute_difference_in_changes_between_members_as_percent_of_their_mean_size": 5.3}}}, {"quantity": "the solution energy in the middle, against the dopants' and the host's own compounds, in eV for each atom of the first-named dopant", "methods_and_checks": ["Single points, in VASP unless another code is named, on r²SCAN+rVV10 structures that the learned potential PET-MAD searched, at 0 K with static nuclei. One-shot HSE06 is HSE06's energy and levels on r²SCAN+rVV10's orbitals, without self-consistency. Each member is in the lowest form that was found to keep its phase and its dopants' depth, and their sites in those needn't be alike. r²SCAN+rVV10's segregation energies, against 4 estimated from annealed surfaces (Y in ZrO2 and Al2O3, Ca in MgO and Mg in Al2O3): 143% off on average (our mark is 50%), and 3 are too large in size; 4 of 4 have the right sign. This missed our marks. Their trends across dopants, and the solution energies, are unchecked. A search with twice the effort, from another seed, found a lower form, by over 0.05 eV a cell, in 3 of 35 of the dopants' depths that keep their phase. The largest gain was 1.05 eV a cell, or 70% of their mean solution energy."], "members": [{"member": "anatase (I4₁/amd), (101)", "r²SCAN+rVV10": 0.375, "r²SCAN": 0.353, "PBEsol": 0.327, "LDA": 0.372, "one-shot HSE06": 0.394}, {"member": "rutile (P4₂/mnm), (110)", "r²SCAN+rVV10": 0.317, "r²SCAN": 0.299, "PBEsol": 0.284, "LDA": 0.351, "one-shot HSE06": 0.35}], "agreement": {"margin": 0.03, "all methods": {"on_each_member's_sign": {"agree": 2, "disagree": 0}, "on_each_pair's_order": {"agree": 0, "disagree": 0, "too_close_to_tell": 1}}, "r²SCAN against r²SCAN+rVV10": {"on_each_member's_sign": {"agree": 2, "disagree": 0}, "on_each_pair's_order": {"agree": 1, "disagree": 0}, "mean_difference": -0.02, "mean_absolute_difference_as_percent_of_the_mean_size": 5.8, "mean_absolute_difference_in_changes_between_members_as_percent_of_their_mean_size": 6.9}, "PBEsol against r²SCAN+rVV10": {"on_each_member's_sign": {"agree": 2, "disagree": 0}, "on_each_pair's_order": {"agree": 1, "disagree": 0}, "mean_difference": -0.0405, "mean_absolute_difference_as_percent_of_the_mean_size": 11.7, "mean_absolute_difference_in_changes_between_members_as_percent_of_their_mean_size": 25.9}, "LDA against r²SCAN+rVV10": {"on_each_member's_sign": {"agree": 2, "disagree": 0}, "on_each_pair's_order": {"agree": 0, "disagree": 0, "too_close_to_tell": 1}, "mean_difference": 0.0155, "mean_absolute_difference_as_percent_of_the_mean_size": 5.3, "mean_absolute_difference_in_changes_between_members_as_percent_of_their_mean_size": 63.8}, "one-shot HSE06 against r²SCAN+rVV10": {"on_each_member's_sign": {"agree": 2, "disagree": 0}, "on_each_pair's_order": {"agree": 1, "disagree": 0}, "mean_difference": 0.026, "mean_absolute_difference_as_percent_of_the_mean_size": 7.5, "mean_absolute_difference_in_changes_between_members_as_percent_of_their_mean_size": 24.1}}}, {"quantity": "the solution energy in the top layer, against the dopants' and the host's own compounds, in eV for each atom of the first-named dopant", "methods_and_checks": ["Single points, in VASP unless another code is named, on r²SCAN+rVV10 structures that the learned potential PET-MAD searched, at 0 K with static nuclei. One-shot HSE06 is HSE06's energy and levels on r²SCAN+rVV10's orbitals, without self-consistency. Each member is in the lowest form that was found to keep its phase and its dopants' depth, and their sites in those needn't be alike. r²SCAN+rVV10's segregation energies, against 4 estimated from annealed surfaces (Y in ZrO2 and Al2O3, Ca in MgO and Mg in Al2O3): 143% off on average (our mark is 50%), and 3 are too large in size; 4 of 4 have the right sign. This missed our marks. Their trends across dopants, and the solution energies, are unchecked. A search with twice the effort, from another seed, found a lower form, by over 0.05 eV a cell, in 3 of 35 of the dopants' depths that keep their phase. The largest gain was 1.05 eV a cell, or 70% of their mean solution energy."], "members": [{"member": "anatase (I4₁/amd), (101)", "r²SCAN+rVV10": 0.471, "r²SCAN": 0.443, "PBEsol": 0.411, "LDA": 0.451, "one-shot HSE06": 0.447}, {"member": "rutile (P4₂/mnm), (110)", "r²SCAN+rVV10": 0.255, "r²SCAN": 0.232, "PBEsol": 0.215, "LDA": 0.28, "one-shot HSE06": 0.245}], "agreement": {"margin": 0.03, "all methods": {"on_each_member's_sign": {"agree": 2, "disagree": 0}, "on_each_pair's_order": {"agree": 1, "disagree": 0}}, "r²SCAN against r²SCAN+rVV10": {"on_each_member's_sign": {"agree": 2, "disagree": 0}, "on_each_pair's_order": {"agree": 1, "disagree": 0}, "mean_difference": -0.0255, "mean_absolute_difference_as_percent_of_the_mean_size": 7.0, "mean_absolute_difference_in_changes_between_members_as_percent_of_their_mean_size": 2.3}, "PBEsol against r²SCAN+rVV10": {"on_each_member's_sign": {"agree": 2, "disagree": 0}, "on_each_pair's_order": {"agree": 1, "disagree": 0}, "mean_difference": -0.05, "mean_absolute_difference_as_percent_of_the_mean_size": 13.8, "mean_absolute_difference_in_changes_between_members_as_percent_of_their_mean_size": 9.3}, "LDA against r²SCAN+rVV10": {"on_each_member's_sign": {"agree": 2, "disagree": 0}, "on_each_pair's_order": {"agree": 1, "disagree": 0}, "mean_difference": 0.0025, "mean_absolute_difference_as_percent_of_the_mean_size": 6.2, "mean_absolute_difference_in_changes_between_members_as_percent_of_their_mean_size": 20.8}, "one-shot HSE06 against r²SCAN+rVV10": {"on_each_member's_sign": {"agree": 2, "disagree": 0}, "on_each_pair's_order": {"agree": 1, "disagree": 0}, "mean_difference": -0.017, "mean_absolute_difference_as_percent_of_the_mean_size": 4.7, "mean_absolute_difference_in_changes_between_members_as_percent_of_their_mean_size": 6.5}}}, {"quantity": "the change in the top's vacuum level over the bottom's, with the dopants in the top layer, in eV", "methods_and_checks": ["Single points, in VASP unless another code is named, on r²SCAN+rVV10 structures that the learned potential PET-MAD searched, at 0 K with static nuclei. One-shot HSE06 is HSE06's energy and levels on r²SCAN+rVV10's orbitals, without self-consistency. Each member is in the lowest form that was found to keep its phase and its dopants' depth, and their sites in those needn't be alike. It hasn't been checked against measurements. A search with twice the effort, from another seed, found a lower form, by over 0.05 eV a cell, in 3 of 35 of the dopants' depths that keep their phase. The largest gain was 1.05 eV a cell, or 70% of their mean solution energy. A doped film often has several nearly tied forms, and which is lowest can change the vacuum's step by 1 eV, or as much as its whole size."], "members": [{"member": "anatase (I4₁/amd), (101)", "r²SCAN+rVV10": 0.11, "r²SCAN": 0.11, "PBEsol": 0.1, "LDA": 0.1}, {"member": "rutile (P4₂/mnm), (110)", "r²SCAN+rVV10": 0.02, "r²SCAN": 0.02, "PBEsol": 0.02, "LDA": 0.02}], "agreement": {"margin": 0.05, "all methods": {"on_each_member's_sign": {"agree": 1, "disagree": 0, "too_close_to_tell": 1}, "on_each_pair's_order": {"agree": 1, "disagree": 0}}, "r²SCAN against r²SCAN+rVV10": {"on_each_member's_sign": {"agree": 1, "disagree": 0, "too_close_to_tell": 1}, "on_each_pair's_order": {"agree": 1, "disagree": 0}, "mean_difference": 0.0, "mean_absolute_difference_as_percent_of_the_mean_size": 0.0, "mean_absolute_difference_in_changes_between_members_as_percent_of_their_mean_size": 0.0}, "PBEsol against r²SCAN+rVV10": {"on_each_member's_sign": {"agree": 1, "disagree": 0, "too_close_to_tell": 1}, "on_each_pair's_order": {"agree": 1, "disagree": 0}, "mean_difference": -0.005, "mean_absolute_difference_as_percent_of_the_mean_size": 7.7, "mean_absolute_difference_in_changes_between_members_as_percent_of_their_mean_size": 11.1}, "LDA against r²SCAN+rVV10": {"on_each_member's_sign": {"agree": 1, "disagree": 0, "too_close_to_tell": 1}, "on_each_pair's_order": {"agree": 1, "disagree": 0}, "mean_difference": -0.005, "mean_absolute_difference_as_percent_of_the_mean_size": 7.7, "mean_absolute_difference_in_changes_between_members_as_percent_of_their_mean_size": 11.1}}}]}